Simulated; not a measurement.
{"formula": "Cs2ZnRu(CN)6", "space_group": "Fm-3m", "property": "electronic permittivity and Born charges", "method": {"name": "HSE06 perturbation theory, with the ions held, on the structure from r²SCAN", "program": "dft", "known_error": "In our tests of HSE06 on 19 crystals without moments, the electronic permittivity was typically 2% from the measured one, and at worst 35% too low."}, "notes": ["The indices and the reflectance, at normal incidence, hold well below the gap and above the vibrations, and the polarisability is by Clausius and Mossotti's relation.", "Tensors have x along a and y in the plane of a and b, and a Born tensor is that of the atom at its site's listed position, with a row for each direction of the field.", "The structure's stability wasn't tested in HSE06.", "The remaining notes are on the crystal's structure and ground state.", "The gap in r²SCAN is typically 20 to 30% too narrow, by our tests."], "values": {"electronic_permittivity": 2.84, "refractive_index": 1.69, "principal_refractive_indices": [1.686, 1.686, 1.686], "birefringence": 0.0, "reflectance_below_the_gap": 0.065, "electronic_polarisability_Å3_per_formula_unit": 27.1, "electronic_permittivity_tensor": [[2.84, 0, 0], [0, 2.84, 0], [0, 0, 2.84]], "born_charges_e": [{"site": "Cs", "mean": 1.3}, {"site": "Zn", "mean": 3.1}, {"site": "Ru", "mean": -2.28}, {"site": "C", "mean": 0.79, "tensor": [[1.88, 0, 0], [0, 0.24, 0], [0, 0, 0.24]]}, {"site": "N", "mean": -1.36, "tensor": [[-2.48, 0, 0], [0, -0.8, 0], [0, 0, -0.8]]}]}, "structure": {"cell": {"a": 10.602}, "sites": [["Cs", "8c", 0.25, 0.25, 0.25], ["Zn", "4a", 0, 0, 0], ["Ru", "4b", 0.5, 0.5, 0.5], ["C", "24e", 0.3102, 0, 0], ["N", "24e", 0.2002, 0, 0]], "relaxed_in": "r²SCAN", "starting_structure": "a calculated one from the Materials Cloud three-dimensional crystals database, as copied in the data set Massive Atomic Diversity"}, "ground_state": {"method": "r²SCAN", "program": "dft", "energy_above_hull_meV_per_atom": 0, "magnetic_order": "none"}, "run_times": {"this_property": ["HSE06 single point (16 atoms, 2×2×2 k-mesh): 8 s on 16 vCPUs (AMD EPYC).", "HSE06 DFPT permittivity and Born charges with their ground state (16 atoms, 2×2×2 k-mesh, further k-points of its own for the field's response): 25 s on 16 vCPUs (AMD EPYC).", "Together these used 8.8 vCPU-minutes."]}}